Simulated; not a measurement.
{"formula": "Cr2V2OF6", "space_group": "Fd-3m", "property": "relaxed structure and formation energy", "method": {"name": "r²SCAN+U (U = 1 eV on Cr and 1 eV on V)", "program": "dft", "known_error": "On oxides and halides with a U in our tests, it missed measured formation enthalpies by 0.03 eV per atom and volumes by 1% on average. Its competing phases and elements may have used any of our builds. Put on one zero, their energies agreed within 0.13 meV per atom in nine of ten, but about one magnetic run in fifty ended in another state."}, "notes": ["A learned potential took the relaxation's first steps, and DFT finished it. No distortion of lower symmetry was looked for, except any that an order of spins or orbitals brings, so the crystal may be unstable against one.", "The hull is built from a list of measured and predicted phases of these elements, in the same method. Most of those were relaxed by a learned potential and then loosely by DFT, which in a few left the potential's cell as it was.", "The energies of the metals with a U, and of O₂, F₂ and Cl₂, each have a shift that is fitted to measured formation enthalpies.", "In our tests on fluorides of Cr and Co, the method favoured the metal's higher valence by about 0.2 eV per metal atom, which bears on the energy above the hull.", "The formation energy is relative to Cr's fitted energy, V's fitted energy, O₂'s fitted energy and F₂'s fitted energy.", "Our list of phases has no other structure of this formula, so none was compared.", "In our tests on five chlorides and bromides, the gap in r²SCAN with a U was up to 1.5 eV too narrow. We have tested no fluoride, whose gap may be several eV too narrow.", "r²SCAN+U can choose the wrong magnetic order, or give one to a crystal that really has none."], "caution": "Some of these results are doubtful; see the notes after them.", "structure": {"origin_choice": 2, "cell": {"a": 10.138}, "sites": [["Cr", "16c", 0, 0, 0], ["V", "16d", 0.5, 0.5, 0.5], ["O", "8a", 0.125, 0.125, 0.125], ["F", "48f", 0.406, 0.125, 0.125]], "relaxed_in": "r²SCAN+U (U = 1 eV on Cr and 1 eV on V)", "before_relaxation": {"source": "a calculated one from the Open Quantum Materials Database", "space_group": "Fd-3m", "origin_choice": 2, "cell": {"a": 10.146}, "sites": [["Cr", "16c", 0, 0, 0], ["V", "16d", 0.5, 0.5, 0.5], ["O", "8a", 0.125, 0.125, 0.125], ["F", "48f", 0.4036, 0.125, 0.125]]}}, "values": {"formation_energy_eV_per_atom": -2.564, "energy_above_hull_meV_per_atom": 169, "band_gap_eV": 0.89, "gap_is_direct": true, "least_direct_gap_eV": 0.89, "density_g_per_cm3": 4.28, "volume_Å3_per_atom": 11.84, "magnetic_order": "ferrimagnetic", "kind_of_order_is_decided_in_this_method": true, "net_moment_μB_per_formula_unit": 11.0, "dimensions_of_bonding": 3, "is_polar": false, "nearest_neighbours_Å": {"V–F": 2.03, "Cr–O": 2.2}, "neighbours": {"Cr": "2 O at 2.20 Å and 6 F at 2.39 Å [distorted CrO₂F₆ cube]", "V": "6 F at 2.03 Å [VF₆ octahedron, angles 79 to 101°]", "O": "4 Cr at 2.20 Å", "F": "2 V at 2.03 Å (124° apart) and 2 Cr at 2.39 Å"}, "shortest_distances_of_other_pairs_Å": {"Cr–Cr": 3.58, "Cr–V": 3.58, "V–V": 3.58}, "lowest_mixture_of_other_formulas": [{"formula": "VF2", "space_group": "P4_2/mnm", "share_of_atoms": 0.545, "formation_energy_eV_per_atom": -2.998, "structure_is_from": "the Materials Project"}, {"formula": "CrF3", "space_group": "R-3c", "share_of_atoms": 0.242, "formation_energy_eV_per_atom": -3.044, "structure_is_from": "the Materials Project"}, {"formula": "Cr2O3", "space_group": "R-3c", "share_of_atoms": 0.151, "formation_energy_eV_per_atom": -2.375, "structure_is_from": "the Materials Project"}, {"formula": "Cr", "share_of_atoms": 0.061}], "energy_above_that_mixture_meV_per_atom": 169}, "notes_on_the_results": {"notes": ["Through its 2 O and 6 F, Cr shares edges with 6 Cr and 6 V. Through its 6 F, V shares edges with 6 Cr, and corners with 6 V (V–F–V 124°).", "The lowest calculated mixture of competing phases rests on the fitted energy of Cr, with which that metal's compounds are usually off by 0.1 eV for each of its atoms, and seldom by over 0.3. Alloys and other metal-rich compounds of Cr are left out in r²SCAN+U, and one of them might lower the mixture.", "In its magnetic order, a distortion strains the crystal by up to 0.5% and shifts atoms by up to 0.01 Å, which is averaged out in the structure that is given. Before that averaging, 3/4 of Cr has 2 O at 2.20 Å and 1/4 has 2 O at 2.18 Å.", "Occupations of the d shells' natural orbitals, out of 1 for each spin, with U = 1 eV on Cr and 1 eV on V: Cr, majority 0.99 × 4, 0.23 and minority 0.11, 0.04 × 2, 0.03 × 2; V, majority 0.99 × 2, 0.95, 0.13, 0.12 and minority 0.11 × 2, 0.04 × 3.", "The electrons with a U may settle in several states, and this is the lowest that a search found in this cell.", "The band gap is direct, at Γ. Both edges of the gap belong to the majority spin. The valence bands are as high at L, to within 0.01 eV."]}, "run_times": {"relaxation_and_ground_state": ["The learned potential PET-OMat, first guess at the structure, which DFT may not use (22 atoms): 9 s on 4 vCPUs (Intel Xeon).", "r²SCAN+U single point, 17 runs (22 atoms, spin-polarised): from 11 s (3×3×3 k-mesh, light settings) to 25 s (4×4×4 k-mesh, light settings) on 4 vCPUs (AMD EPYC), summing to 5.4 min.", "r²SCAN+U single point, 13 runs (spin-polarised): from 9 s (22 atoms, 4×4×4 k-mesh, light settings) to 21 s (44 atoms, 32 k-points, light settings) on 16 vCPUs (AMD EPYC), summing to 2.8 min.", "r²SCAN+U search for the lowest filling of the orbitals, 2 runs (22 atoms, 2×2×2 k-mesh, spin-polarised, light settings): 16 to 50 s each on 4 vCPUs (AMD EPYC).", "r²SCAN+U relaxation, 2 runs (22 atoms, 4×4×4 k-mesh, spin-polarised): 14 s (6 steps) and 16 s (5 steps) on 16 vCPUs (AMD EPYC).", "r²SCAN+U single point with band energies, 2 runs (22 atoms, 196 k-points, spin-polarised): 10 s (bands at 19 k-points) and 27 s (bands at 61 k-points) on 16 vCPUs (AMD EPYC).", "Together these used 90 vCPU-minutes."]}}